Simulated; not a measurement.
{"film": "Ru", "face": "Ru(0001)", "precursor": "Ru3(CO)12", "co_reactants": ["CH3CH2OH"], "about": "A calculated cycle of thermal atomic layer deposition (ALD), in growth on one face of the film itself, so it says nothing of nucleation on another material. Its values are calculated, and use a measurement only where they say so. The precursor and the process may never have been tried, and volatility wasn't calculated. * marks an adsorbed species, (g) a gas and (s) a solid. Formulas show which atoms are joined, and no multiple bonds.", "caveat": "In rev-vdW-DF2's tests of this slab with Cl, CO and an adatom, a finer k-mesh than the energies' moved an energy of adsorption by up to 0.01 eV (0.5%), a wider cell (where the site was the same) by 0.01 eV (0.6%), and more held layers by 0.07 eV (3.3%), where the percentages are of those energies' mean size.", "series": ["Thermal ALD on Ru(0001) with CH3CH2OH, in which the metal's precursor changes", "Thermal ALD on Ru(0001) from Ru3(CO)12, in which the co-reactant changes", "Thermal ALD from Ru3(CO)12 and CH3CH2OH, in which the film or its face changes"], "conditions": "Ru3(CO)12 at 10 Pa for 2 s, then CH3CH2OH at 100 Pa for 10 s, each followed by 5 s in vacuum. Single Ru(CO)4 units are in equilibrium with larger molecules, which are taken to land as such units with no barrier.", "method": {"slab": "The slab was cut from the crystal at rev-vdW-DF2's lattice (a = 2.711, c = 4.276 Å), and is 6.4 Å thick, with its lowest 50% of atoms held.", "dft": "Plane-wave PAW DFT in our DFT code. Each adsorbed fragment and each step was calculated alone on a slab about 11 to 14 Å wide. Learned potentials proposed poses and paths, and rev-vdW-DF2 gave the structures and the adsorbates' harmonic vibrations. r²SCAN+rVV10, optB88-vdW and RPBE are single points on those. optB88-vdW is close kin to rev-vdW-DF2, so their agreement shows little. RPBE has no dispersion, and can leave a molecule unbound on those structures, which acts as a false barrier to its landing, so its kinetics means little for bulky precursors.", "network": "The steps were listed by rule: the loss of each ligand, the scissions of small fragments, chosen transfers of H and of ligands, and the ways to volatile products. A step outside that list may be faster. A metal complex or silane that any of our cycles doses is taken only in the pose in which it lands, even where a step makes it on the face. Some have a form that is lower by 0.2 to about 2 eV, so such a step can be far too slow. A larger ligand breaks down only by the one or two routes that a rough search with the learned potential PET-MAD found easiest, and takes H in one order. That choice matters: for one Ru precursor, adding other cycles' carbon fragments cut the growth 7 to 600 times, and the precursor's own deposition thousands of times.", "rates": "Harmonic transition-state theory, on the adsorbates' own modes less a saddle's lowest, with those under 50 cm⁻¹ raised to that, and ideal gases with their full entropy. There's no tunnelling, and equivalent paths count once. Diffusion and a molecule's landing in its adsorbed state are assumed to have no barrier. An atom joins or leaves a solid, with no barrier, as a bare adatom. On a flat face a lone one usually lies well above the solid, so the last ligand may leave more easily at a real step or island. A metal atom can also do so with one of the face's O, as at a kink, and in a further run with one halogen. Either can give etching, which may or may not be real. Where DFT's layers of a compound film's own elements, or of Al or Zn, gather into islands, atoms also pass straight between those and the solids, which can speed etching as well as growth, though a step's values are a lone adatom's. Other atoms first have to leave theirs.", "simulation": "Our own mean-field rate equations, with 15 sites a nm² and nothing fitted to measurements, ran from the clean face for up to 100 cycles. Residues can go on building up for thousands, so even a growth that isn't marked as still changing may later fall, or stop. By-products never return, one with a metal, Si or B but no C or H leaves no faster than its vapour pressure in that functional allows (where it isn't also a reactant, and the calculated solids and 100 Pa of O2 can make it up; RPBE's is often many powers of ten above the others', and can give false etching), and the face keeps its structure. In a cycle, residues stay on top and block the face, and a solid that their chemical potentials favour is only noted. The precursor was also run by itself, on the steps that all its cycles on this face share, and once more with its metal's carbides, nitrides, oxides and phosphides free to grow and one atomic layer of the film within reach. Any carbon of its own can also become graphite, with no barrier, in a third such run, and in no other. In those three its own O, and its N except on a nitride, are crowded as its other fragments are. No other solid has a surface of its own, so the model can miss the growth of an oxide that ends a real window. The cycles ended sooner only where they repeated exactly, or were very slow to integrate. Any others are marked as still changing if their deposit varied by over 5% plus 0.005 atoms a nm² in the last 30, unless they swing. A swing's mean can depend on the time steps. Bare foreign adatoms that are under 1e-20 a site name no solid, unless the face also holds islands of them, or bare carbon chains.", "crowding": "A fragment's binding weakens as in DFT's layers of it, or of one with the same two or more atoms other than H, and steeply beyond the densest, which a small cell can make too sharp for a large ligand. Any other, and NH3, is raised by the layer's spreading pressure times its van der Waals footprint, and if it's volatile by at most its binding. Any attraction in DFT's layers is left out, unless single atoms gather into islands. A gas with a calculated vapour pressure counts as volatile above 1e-4 Pa, a sharp switch that can itself start or stop the growth. Only this cycle's own layers lend their curves, so another cycle on this face may crowd the same fragment differently. A molecule that may lie on top of the layer takes almost no room, so one that evaporates slowly can pile up past a layer. A metal complex's saddle is raised as its reactants are, and any other by the mean of its two sides. There are no hydrogen bonds between unlike species, so NH3 and H2O are hindered too much. In 5678 of our rev-vdW-DF2 calculations of a fragment or a saddle in a layer of another, made after this rule was chosen, the mean rise was 0.52 eV, and 0.80 eV by this rule, whose mean error was 0.50 eV (77% of the rises' mean size). 40% of those layers were of O, CO, Cl or F, and 75% on pure metals. A full layer can jam, since a step's products need their whole size in it, which can give a false lack of growth. Growth can be very sensitive to those sizes: making one residue 7% smaller cut one cycle's a hundredfold, and giving fragments that differ only in H their own sizes, in place of one, moved some onsets by over 200 K, in several functionals alike. The model also assumes that H crowds only H, that bare metal atoms crowd only each other, that a co-reactant's own O, N, halogen, Si, B, Al or Zn species crowd only each other (but for O beside a halide or oxide precursor), and that all the rest crowd each other. In DFT's layers those groups do crowd each other. The assumption stands in for a real layer's defects and for reactions on top of it, so the groups' amounts can add up to more than a real face holds. One further run has a single group. Where a layer was calculated in two cells, and its lone fragment binds more strongly in the wider one than in the narrower, that gain is left out, as is any smaller repulsion."}, "checks_against_measurements": ["This model missed our pass mark against published processes (70% of each outcome right, and temperatures within 50 K, better than guessing their median and 75% in order). So did an earlier version, whose cases guided its changes. It ran at its own doses, on flat faces, and is fitted to no case, but wasn't built blind to any. Growth counted, self-limited or not, at any temperature that the paper tried, unless one foreign solid stayed favoured. The figures are rev-vdW-DF2's. Its new cases are too few for a pass. Of 6 processes that grew the metal, it grew it in 3, but all of those are just old cases with one more dose. In 6 that grew an oxide or a nitride, it grew no metal, but nothing else either. For 7 precursors, its temperatures of decomposition were a mean 219 K from the published ones (42% of the absolute temperature; +162 K with its sign), or 120 K (23%; +40 K) if their carbon can become graphite, against 85 K for guessing their median. Many of the published ones are only upper bounds, and one is disputed. On the old cases, which are no test of the changes, it grew the metal in 19 of the 24 that did (RPBE in 4, and rev-vdW-DF2 in 2 if every adsorbate crowds every other), and wrongly in 3 of the 11 that didn't. It was off by 78 K (16%; +58 K) in 18 lowest reported temperatures of growth, against 47 K for guessing, and by 267 K (50%; +255 K) in 8 of decomposition, or 126 K (24%; +37 K) with graphite, against 86 K. Temperatures outside 50 to 650 °C count as those ends, and without graphite 9 of the 15 precursors didn't decompose below 650 °C. Most of the processes that grew the metal burn the ligands of Ru, Rh or Ir, and none confirms the model's growth from a chloride, or of a silicide or an aluminide.", "Against the tabulated enthalpies of 26 whole reactions of 12 precursors (halides, carbonyls and RuO₄), for each molecule of precursor, the mean absolute error was 1.57 eV (47% of the mean size) in rev-vdW-DF2, 1.59 (47%) in r²SCAN+rVV10, 1.94 (57%) in optB88-vdW and 1.76 (52%) in RPBE. Every one was too far uphill in every method, so the methods' spread doesn't show this error. VASP repeated three of them in all but RPBE, and was a further 0.05 to 0.36 eV uphill (2% to 13% of the error). In rev-vdW-DF2, 93 differences between them of over 0.3 eV (5.1 on average) were 15% off, and 95% had the right sign. So rev-vdW-DF2 missed our pass mark (0.5 eV and 15%). For 3 that burn two precursors' ligands, the mean absolute error was 5.53 eV (8.9% of the mean size) in rev-vdW-DF2, 4.46 (7.1%) in r²SCAN+rVV10, 5.67 (9.1%) in optB88-vdW and 4.88 (7.8%) in RPBE. So rev-vdW-DF2 missed our pass mark (the same).", "Against 15 barriers of small molecules on Ru, Rh, Ir and NiAl, derived from measurements (three are those of functionals that match molecular beams, one of them RPBE), the mean absolute error was 0.41 eV (46% of the mean size) in rev-vdW-DF2, 0.50 (55%) in r²SCAN+rVV10, 0.35 (39%) in optB88-vdW and 0.16 (18%) in RPBE. On average rev-vdW-DF2 put the 7 from the gas 0.56 eV (77%) too low, the 5 splittings on the surface 0.29 eV (31%) too low and the 3 recombinations 0.28 eV (22%) too high. In rev-vdW-DF2, 29 differences between them of over 0.2 eV (0.87 on average) were 58% off, and 86% had the right sign. So rev-vdW-DF2 missed our pass mark (0.2 eV and 25%, with differences under 50% off and 85% right in sign). RPBE met it. Trends between faces are barely tested. No measured case had a halogen, a precursor or a large ligand, or was on Mo or a silicide.", "Against 9 binding energies of H, O and small molecules on Ru, Rh and Ir, derived from measurements, the mean absolute error was 0.33 eV (29% of the mean size) in rev-vdW-DF2, 0.49 (43%) in r²SCAN+rVV10, 0.33 (29%) in optB88-vdW and 0.29 (25%) in RPBE. In rev-vdW-DF2, all of them were too strong. RPBE's error is mostly that of NH₃ and two alkanes, which it binds too weakly or not at all. In rev-vdW-DF2, 7 differences between them of over 0.2 eV (0.61 on average) were 25% off, and 100% had the right sign. So rev-vdW-DF2 missed our pass mark (0.2 eV and 25%, with differences under 50% off and 85% right in sign). Trends between faces are barely tested. No measured case had a halogen, a precursor or a large ligand, or was on Mo or a compound."], "this_network": {"fragments": 48, "steps": {"with a saddle": 68, "with no saddle on their lowest proposed path": 3, "with an estimated top": 1}, "layers": 10}, "how_steps_are_given": "Each functional's list is the reaction energy and the barrier (electronic, in eV), and log10 of the rate constant per second at 200, 300 and 400 °C. All are for the bare face, and count from reactants that lie apart, so crowding changes them. A rate is the constant times each reactant's coverage, and a landing's is for one site at its dose's pressure. The bonds and the prefactor are rev-vdW-DF2's, and the prefactor goes with the electronic barrier at 300 °C. The lists of fastest steps rank only scissions, chosen transfers and desorption, and not additions or most other reverse steps, which may be faster.", "cycle": {"simulation": "rev-vdW-DF2's at 75 °C", "outcome": "unlimited growth, with solid C favoured", "its last cycle's balance for each Ru atom, to two figures, without traces but with side reactions, which an endless supply of gas can make huge": "0.33 Ru3(CO)12(g) → Ru(s) + 4 CO(g)", "route": "One closed route along that cycle's net flows, for one unit of Ru. Others run beside it, so its net reaction needn't be the balance. On balance this route takes up no CH3CH2OH.", "net": {"reaction": "1/3 Ru3(CO)12(g) → Ru(s) + 4 CO(g)", "electronic energy, and free energy at 200, 300 and 400 °C with each gas at 1 bar, in eV": {"rev-vdW-DF2": [3.2, 0.4, -0.13, -0.66], "r²SCAN+rVV10": [3.44, 0.64, 0.11, -0.41], "optB88-vdW": [3.18, 0.38, -0.15, -0.68], "RPBE": [2.75, -0.05, -0.58, -1.11]}, "agreement": "The functionals disagree on the sign at 300 °C, where they differ by up to 0.69 eV, or 285% of its mean size.", "by_other_methods": {"about": "Enthalpy at 298 K, partly from measurement. The gases and the solid's free atoms are in each method, in Gaussians, with rev-vdW-DF2's vibrations. The atoms condense by their elements' measured enthalpies of sublimation (CRC Handbook, 2000), and a compound forms from its elements in rev-vdW-DF2. It has no spin–orbit coupling, whose lowering of a heavy atom would put deposition further downhill. No rate or simulation uses it. Against the tabulated enthalpies of 12 reductions of gaseous halides and oxides by H₂, the mean absolute error was 0.46 eV (20% of the mean size) in ωB97M-V, 0.55 (23%) in ωB97M(2) and 0.35 (15%) in CCSD(T). So ωB97M-V missed our pass mark (0.5 eV and 15%). On the 26 reactions by which the slabs' methods were checked, the mean absolute error was 0.72 eV (21% of the mean size) in ωB97M-V, 0.85 (25%) in ωB97M(2) and 0.32 (9.4%) in CCSD(T). On the 3 that burn ligands, the mean absolute error was 1.68 eV (2.7% of the mean size) in ωB97M-V, 1.68 (2.7%) in ωB97M(2) and 0.32 (2.1%) in CCSD(T) (on the 1 that gave a value). No scored case had Rh or Ir.", "enthalpy_at_25_°C_eV": {"ωB97M-V": 1.38, "ωB97M(2)": 2.49}}}, "doses": [{"dose": "Ru3(CO)12", "sum": "1/3 Ru3(CO)12(g) + 4 CO* → Ru(CO)4* + 4 CO(g)", "steps": [{"step": "Ru3(CO)12(g) → 3 Ru(CO)4*", "times": "1/3", "rev-vdW-DF2": [-8.9, 0.0, 3.5, 3.4, 1.7], "r²SCAN+rVV10": [-10.4, 0.0, 3.5, 3.5, 3.3], "optB88-vdW": [-8.04, 0.0, 3.5, 3.4, 1.8], "RPBE": [-4.17, 0.0, -3.2, -6.9, -9.4]}, {"step": "CO* → CO(g)", "times": "4", "rev-vdW-DF2": [2.03, 2.03, -5.3, -1.7, 0.8], "r²SCAN+rVV10": [2.22, 2.22, -7.3, -3.4, -0.6], "optB88-vdW": [1.99, 1.99, -4.8, -1.3, 1.1], "RPBE": [1.65, 1.65, -1.2, 1.7, 3.7], "log10_prefactor": 16.2}]}, {"dose": "CH3CH2OH", "sum": "Ru(CO)4* → Ru(s) + 4 CO*", "steps": [{"step": "Ru(CO)4* → Ru(CO)3* + CO*", "rev-vdW-DF2": [-0.49, 0.24, 11.0, 11.5, 11.9], "r²SCAN+rVV10": [-0.46, 0.36, 9.8, 10.5, 11.0], "optB88-vdW": [-0.59, 0.1, 12.5, 12.8, 12.9], "RPBE": [-0.72, 0.0, 13.0, 13.1, 13.1], "bonds_at_the_saddle": "Ru–O 2.75 Å", "log10_prefactor": 13.6}, {"step": "Ru(CO)3* → Ru(CO)2* + CO*", "note": "Its top isn't a converged saddle, but is held where a learned potential's was.", "rev-vdW-DF2": [-0.11, 0.21, 11.0, 11.3, 11.6], "r²SCAN+rVV10": [-0.18, 0.24, 10.7, 11.1, 11.4], "optB88-vdW": [-0.08, 0.23, 10.8, 11.2, 11.5], "RPBE": [-0.05, 0.26, 10.4, 10.9, 11.2], "log10_prefactor": 13.2}, {"step": "Ru(CO)2* → Ru(CO)* + CO*", "rev-vdW-DF2": [0.18, 0.41, 9.1, 9.9, 10.5], "r²SCAN+rVV10": [0.25, 0.51, 8.0, 9.0, 9.7], "optB88-vdW": [0.07, 0.33, 10.0, 10.6, 11.1], "RPBE": [-0.23, 0.13, 12.1, 12.4, 12.6], "bonds_at_the_saddle": "Ru–O 3.27 Å", "log10_prefactor": 13.5}, {"step": "Ru(CO)* → Ru* + CO*", "rev-vdW-DF2": [-0.19, 0.27, 10.0, 10.5, 10.9], "r²SCAN+rVV10": [-0.21, 0.27, 9.9, 10.5, 10.8], "optB88-vdW": [-0.22, 0.26, 10.1, 10.5, 10.9], "RPBE": [-0.22, 0.31, 9.6, 10.2, 10.6], "bonds_at_the_saddle": "Ru–C 2.84 Å", "log10_prefactor": 12.9}, {"step": "Ru* → Ru(s)", "reaction_energy_eV": {"rev-vdW-DF2": -1.34, "r²SCAN+rVV10": -1.37, "optB88-vdW": -1.26, "RPBE": -1.24}}]}]}, "competing_reactions": {"fastest_steps_of_each_reactant_and_ligand": {"Ru(CO)4*": [{"step": "Ru(CO)4* → Ru(CO)3* + CO*", "values": "as above"}, {"step": "Ru(CO)4* → Ru(CO)4(g)", "rev-vdW-DF2": [4.19, 4.19, -25.0, -17.3, -11.9], "r²SCAN+rVV10": [4.85, 4.85, -32.2, -23.2, -16.9], "optB88-vdW": [3.91, 3.91, -22.1, -14.8, -9.8], "RPBE": [2.11, 2.11, -3.0, 1.0, 3.7], "log10_prefactor": 19.5}], "CH3CH2OH*": [{"step": "CH3CH2OH* → CH3CH2OH(g)", "rev-vdW-DF2": [0.83, 0.83, 8.0, 9.4, 10.3], "r²SCAN+rVV10": [1.02, 1.02, 6.0, 7.8, 9.0], "optB88-vdW": [0.88, 0.88, 7.5, 9.0, 10.0], "RPBE": [0.03, 0.03, 13.0, 13.1, 13.1], "log10_prefactor": 16.7}, {"step": "CH3CH2OH* → CH3CH2O* + H*", "rev-vdW-DF2": [-0.75, 0.72, 7.4, 8.4, 9.0], "r²SCAN+rVV10": [-0.83, 0.77, 6.9, 7.9, 8.6], "optB88-vdW": [-0.7, 0.77, 6.9, 7.9, 8.6], "RPBE": [-0.54, 0.85, 6.0, 7.1, 8.0], "bonds_at_the_saddle": "O–H 1.43 Å", "log10_prefactor": 14.7}, {"step": "CH3CH2OH* → CH2CH2OH* + H*", "rev-vdW-DF2": [-0.26, 0.59, 7.1, 7.9, 8.5], "r²SCAN+rVV10": [-0.38, 0.56, 7.4, 8.2, 8.7], "optB88-vdW": [-0.11, 0.7, 5.9, 6.9, 7.7], "RPBE": [0.13, 0.87, 4.1, 5.5, 6.4], "bonds_at_the_saddle": "C–H 1.52 Å", "log10_prefactor": 13.1}], "CO*": [{"step": "CO* → CO(g)", "values": "as above"}, {"step": "CO* → C* + O*", "rev-vdW-DF2": [-0.25, 2.03, -8.7, -5.1, -2.5], "r²SCAN+rVV10": [-0.44, 2.07, -9.1, -5.4, -2.8], "optB88-vdW": [-0.18, 2.13, -9.8, -5.9, -3.2], "RPBE": [0.21, 2.42, -12.9, -8.5, -5.4], "bonds_at_the_saddle": "C–O 1.77 Å", "log10_prefactor": 12.8}]}, "the_precursor_alone": {"about": "One dose and purge of the precursor on the clean face at 400 °C, in rev-vdW-DF2's simulation.", "gases_given_off_less_taken_up_per_nm2": {"CO(g)": 560000, "Ru(CO)4(g)": -140000, "Ru3(CO)12(g)": -1600}, "left_on_each_nm2": {}, "one_of_its_routes": "Ru(CO)4(g) → Ru(s) + 4 CO(g)", "steps": [{"step": "Ru(CO)4(g) → Ru(CO)4*", "rev-vdW-DF2": [-4.19, 0.0, 0.7, 2.8, 3.7], "r²SCAN+rVV10": [-4.85, 0.0, -1.1, 1.3, 2.9], "optB88-vdW": [-3.91, 0.0, 0.6, 2.7, 3.7], "RPBE": [-2.11, 0.0, 3.7, 3.7, 3.7]}, {"step": "Ru(CO)4* → Ru(CO)3* + CO*", "values": "as above"}, {"step": "Ru(CO)3* → Ru(CO)2* + CO*", "values": "as above"}, {"step": "Ru(CO)2* → Ru(CO)* + CO*", "values": "as above"}, {"step": "Ru(CO)* → Ru* + CO*", "values": "as above"}, {"step": "CO* → CO(g)", "times": "4", "values": "as above"}, {"step": "Ru* → Ru(s)", "values": "as above"}]}, "by_thermodynamics": {"about": "Each reactant's most favourable overall reaction by itself or with the film, whatever its rate, among the calculated solids and this network's gases, by rev-vdW-DF2's free energy at 300 °C.", "Ru3(CO)12": {"reaction": "Ru3(CO)12(g) → 3 Ru(s) + 6 C(s) + 6 CO2(g)", "electronic energy, and free energy at 200, 300 and 400 °C with each gas at 1 bar, in eV": {"rev-vdW-DF2": [-5.62, -7.98, -8.47, -8.93], "r²SCAN+rVV10": [-5.62, -7.99, -8.47, -8.94], "optB88-vdW": [-5.04, -7.4, -7.89, -8.35], "RPBE": [-4.58, -6.95, -7.43, -7.9]}, "agreement": "The functionals agree on the sign at 300 °C, where they differ by up to 1.04 eV, or 13% of its mean size."}, "CH3CH2OH": {"reaction": "CH3CH2OH(g) → 1/2 CO2(g) + 3/2 CH4(g)", "electronic energy, and free energy at 200, 300 and 400 °C with each gas at 1 bar, in eV": {"rev-vdW-DF2": [-0.68, -1.36, -1.48, -1.6], "r²SCAN+rVV10": [-0.68, -1.36, -1.48, -1.6], "optB88-vdW": [-0.71, -1.4, -1.52, -1.63], "RPBE": [-0.92, -1.61, -1.72, -1.84]}, "agreement": "The functionals agree on the sign at 300 °C, where they differ by up to 0.24 eV, or 15% of its mean size."}}, "decomposition_in_the_gas": {"method": "Single points in Gaussian bases in our DFT code, on PBE0-D3(BJ) structures, for the single steps that a search with the learned potential OrbMol-v2 found likeliest. Saddles have transition-state theory's rates, and bonds that break without one a ceiling, from rejoining at every collision. The rates are for 10 Pa of the vapour in 100 Pa of N2, and are forward ones alone, so less is lost where the products rejoin. Surfaces, chains and routes of several steps aren't counted, and can be far faster. Against 5 measured rates of silanes' and aluminium alkyls' eliminations at high pressure, the rates were off by a mean factor of 18.1 in ωB97M-V, 19.8 in PBE0-D3(BJ) and 86.0 in r²SCAN-D4. As free-energy barriers, in ωB97M-V, 8 differences between them of over 0.2 eV (0.68 on average) were 29% off, and 100% had the right sign. So ωB97M-V missed our pass mark (tenfold, with differences under 50% off and 85% right in sign). No transition metal's rate was checked, nor the slowing at low pressure. These rates aren't in the simulation.", "Ru3(CO)12": {"fastest_at_400_°C": "Ru(CO)4 → Ru(CO)3 + CO", "log10 of a ceiling on the calculated channels' forward rate per second at 200, 300 and 400 °C": {"ωB97M-V": [-1.8, 1.8, 3.9], "PBE0-D3(BJ)": [0.5, 3.7, 4.4], "r²SCAN-D4": [1.1, 4.1, 5.3], "ωB97M(2)": [-1.0, 2.4, 4.8]}, "notes_on_the_results": {"doubts": ["The splitting of Ru3(CO)12 isn't counted as decomposition. In ωB97M-V, under 0.1% of the formula units in 10 Pa are single Ru(CO)4 at 100 °C, and 94.7% at 400 °C. The total lacks their reactions with each other, and the oligomers' own channels, but for a neutral ligand's loss."]}}, "CH3CH2OH": {"fastest_at_400_°C": "CH3CH2OH → C2H4 + H2O", "log10 of the calculated channels' forward rate per second at 200, 300 and 400 °C": {"ωB97M-V": [-16.4, -11.2, -7.5], "PBE0-D3(BJ)": [-16.1, -10.9, -7.2], "r²SCAN-D4": [-14.7, -9.7, -6.2], "ωB97M(2)": [-16.9, -11.6, -7.8], "CCSD(T)": [-17.1, -11.8, -7.9]}}}}, "simulated_growth": {"about": "Simulated every 25 °C. Growth is the metal's atoms a nm² in the last cycle, and counts from 0.15. It's unlimited, as in chemical vapour deposition, if it's over 30 or if a dose of the precursor by itself still deposits over a quarter as much after 200 to 1,900 s of it, on the shared steps, which lack any traps or routes that this cycle's add. That deposit may then still be changing, by tenfold or more. What one reactant deposits otherwise is named at about that share, and etching is a net loss of the metal. Such rates assume an endless supply of gas. Self-limited growth needn't be saturated, since the cycle may clear the residues that stop a reactant by itself. A window is where growth is self-limited, the metal's share of the deposit is within 9 at.% of the film's, the precursor doesn't go on depositing with its residues, and no foreign solid is named. One is named only if it's favoured at the end of every dose (in unlimited growth, of the precursor's), among the elements and the incomplete set of compounds, nearly all binary, that were calculated. The face also has to hold over one atom a nm² of each of its foreign elements, even if only in whole ligands, so a solid may be favoured within a window too. Of several, the one that gains most for each of its atoms is named, though another may be more stable. Where the cycles swing, and no solid passes that test in all of them, one that passes it in over half of them is named. All four functionals put every checked deposition from a halide, a carbonyl or RuO4 too far uphill, by about half of its enthalpy's mean size, so a lack of growth, or etching, may be false even where they agree.", "doubt": "The precursor's carbon has no sink in the model's main runs, so any that stays shuts the face, and limits the growth by assumption. A lack of deposition by the precursor alone, or a window's upper end, is therefore no sign that it's stable. In the other limit, if its carbon can also become graphite with no barrier, which may be too easy, the precursor alone first goes on depositing at 100 °C in rev-vdW-DF2. Only bare C atoms and chains become graphite, so any other fragments can jam the face, and delay that by over 100 K. At 200 to 225 °C in optB88-vdW the cycles don't settle, but swing, and their mean is given. Such swings need the model's uniform layer, and may not be real.", "rev-vdW-DF2": {"outcomes": {"50 °C": "no growth of Ru", "75 to 650 °C": "unlimited growth, with solid C favoured"}, "°C": [100, 150, 200, 250, 300, 350, 400], "Ru in a cycle": [1.7, 26, 180, 350, 910, 8800, 11000], "Ru from the precursor alone, with no sink for its carbon": [1.7, 39, 1200, 18000, 160000, 190000, 140000], "Ru from the precursor alone, if its residues can form solids, and its carbon graphite, with no barrier": [1.7, 39, 1200, 18000, 160000, 190000, 140000], "still_changing_in_the_last_cycle": "150 to 200 °C", "C left in broken ligands by its first dose": [0, 0, 0, 0, 0, 0, 0], "at_50_°C_where_the_cycles_give_no_growth": {"left_on_each_nm2": {"CO*": 5.3, "Ru(CO)4*": 1.8}, "most_limiting_step": "CO* → CO(g), in the dose and purge of Ru3(CO)12. Its barrier on the bare face is 2.03 eV. Made ten times faster both ways, it raises the growth a few cycles later from 0.013 to 0.066, the most of 4 tried that pile up no residue. Over the last 20 of 200 more cycles the mean growth is 0.079 with that haste, and 0.013 without."}}, "r²SCAN+rVV10": {"outcomes": {"50 to 100 °C": "no growth of Ru", "125 to 650 °C": "unlimited growth, with solid C favoured"}, "°C": [100, 150, 200, 250, 300, 350, 400], "Ru in a cycle": [0.15, 3.1, 1.1, 32, 160, 2000, 5300], "Ru from the precursor alone, with no sink for its carbon": [0.059, 4.5, 86, 1800, 22000, 170000, 220000], "Ru from the precursor alone, if its residues can form solids, and its carbon graphite, with no barrier": [0.059, 4.5, 86, 1800, 22000, 170000, 220000], "still_changing_in_the_last_cycle": "150 to 225 °C", "C left in broken ligands by its first dose": [0, 0, 0, 0, 0, 0, 0.009], "at_100_°C_where_the_cycles_give_no_growth": {"left_on_each_nm2": {"Ru(CO)4*": 2.9, "CO*": 1.2}, "most_limiting_step": "CO* → CO(g), in the dose and purge of Ru3(CO)12. Its barrier on the bare face is 2.22 eV. Made ten times faster both ways, it raises the growth a few cycles later from 0.15 to 1, the most of 3 tried that pile up no residue. Over the last 20 of 200 more cycles the mean growth is 1 with that haste, and 0.15 without."}}, "optB88-vdW": {"outcomes": {"50 °C": "no growth of Ru", "75 to 650 °C": "unlimited growth, with solid C favoured"}, "°C": [100, 150, 200, 250, 300, 350, 400], "Ru in a cycle": [2.1, 72, 290, 3400, 3200, 28000, 25000], "Ru from the precursor alone, with no sink for its carbon": [2.2, 130, 3200, 42000, 250000, 200000, 140000], "Ru from the precursor alone, if its residues can form solids, and its carbon graphite, with no barrier": [2.2, 130, 3200, 42000, 250000, 200000, 140000], "still_changing_in_the_last_cycle": "150 to 175 °C", "where_the_layer_swings_from_cycle_to_cycle_so_that_the_last_ones'_mean_is_given": "200 to 225 °C", "C left in broken ligands by its first dose": [0, 0, 0, 0, 0, 0, 0], "at_50_°C_where_the_cycles_give_no_growth": {"left_on_each_nm2": {"CO*": 12}, "most_limiting_step": "CO* → CO(g), in the dose and purge of Ru3(CO)12. Its barrier on the bare face is 1.99 eV. Made ten times faster both ways, it raises the growth a few cycles later from 0.038 to 0.22, the most of 3 tried that pile up no residue. Over the last 20 of 200 more cycles the mean growth is 0.21 with that haste, and 0.038 without."}}, "RPBE": {"outcomes": {"50 to 150 °C": "unlimited growth", "175 to 650 °C": "unlimited growth, with solid C favoured"}, "°C": [100, 150, 200, 250, 300, 350, 400], "Ru in a cycle": [1200, 21000, 140000, 160000, 150000, 140000, 140000], "Ru from the precursor alone, with no sink for its carbon": [1200, 21000, 140000, 160000, 150000, 140000, 140000], "Ru from the precursor alone, if its residues can form solids, and its carbon graphite, with no barrier": [1200, 21000, 140000, 160000, 150000, 140000, 140000], "C left in broken ligands by its first dose": [0, 0, 0, 0, 0, 0, 0]}, "rev-vdW-DF2, if every adsorbate crowds every other": {"50 °C": "no growth of Ru", "75 °C": "unlimited growth", "100 to 650 °C": "unlimited growth, with solid C favoured"}}, "one_simulated_cycle": {"about": "Cycle 100 of rev-vdW-DF2's simulation at 75 °C, on each nm². Only the largest amounts are given.", "doses": [{"dose": "Ru3(CO)12", "gases_given_off_less_taken_up": {"CO(g)": 1.4, "Ru3(CO)12(g)": -0.12}, "left_after_its_purge": {"CO*": 11, "Ru(CO)4*": 0.3}}, {"dose": "CH3CH2OH", "gases_given_off_less_taken_up": {"CO(g)": 0.047}, "left_after_its_purge": {"CO*": 12}}]}, "simulated_window_up_to_400_°C": {"rev-vdW-DF2": "none", "r²SCAN+rVV10": "none", "optB88-vdW": "none", "RPBE": "none", "agreement": "No functional has one.", "rev-vdW-DF2, if every adsorbate crowds every other": "none"}}